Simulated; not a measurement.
{"formula": "Fe3(PO4)4", "space_group": "P2_1/c", "property": "magnetic moments under pressure", "method": {"name": "r²SCAN+U (U = 2.5 eV on Fe), from cells of slightly less and more volume with the shape and atoms relaxed, at 0 K", "program": "dft", "known_error": "In our tests of r²SCAN on three strongly magnetic metals, the net moment's fall with pressure was within 12% of the measured one in two of them, but three times too small in YFe₂, and in 29 crystals whose d ln m/d ln V was 1 or more, another meta-GGA found no magnetic order in half, and typically differed by a factor of two in the rest."}, "notes": ["The remaining notes are on the crystal's structure and ground state.", "r²SCAN+U can choose the wrong magnetic order, or give one to a crystal that really has none."], "caution": "Some of these results are doubtful; see the notes after them.", "values": {"log_moment_slope_with_log_volume": 0.45, "hydrostatic_bulk_modulus_GPa": 35.7}, "structure": {"cell": {"a": 7.757, "b": 4.935, "c": 15.79, "beta": 110.32}, "sites": [["Fe", "2a", 0, 0, 0], ["Fe", "4e", 0.3365, 0.17, 0.2983], ["P", "4e", 0.0128, 0.5059, 0.1428], ["P", "4e", 0.4336, 0.1323, 0.117], ["O", "4e", 0.0517, 0.6908, 0.9359], ["O", "4e", 0.0447, 0.7894, 0.1125], ["O", "4e", 0.1274, 0.0038, 0.3086], ["O", "4e", 0.2043, 0.0615, 0.7127], ["O", "4e", 0.258, 0.1026, 0.0353], ["O", "4e", 0.4067, 0.022, 0.2036], ["O", "4e", 0.4132, 0.053, 0.8908], ["O", "4e", 0.5128, 0.5679, 0.8786]], "relaxed_in": "r²SCAN+U (U = 2.5 eV on Fe)", "starting_structure": "a calculated one from the Alexandria database"}, "ground_state": {"method": "r²SCAN+U", "program": "dft", "energy_above_hull_meV_per_atom": 148, "magnetic_order": "ferromagnetic"}, "notes_on_the_results": {"notes": ["With 2% less and more volume (steps of 0.02 in ln V), and the shape and atoms relaxed, in the same magnetic order, the pressure changes by +0.75 and −0.68 GPa, which is a bulk modulus of 35.7 GPa. Each 1% of volume changes a by 0.45%, b by 0.42% and c by 0.24%, and the angles too.", "The integral of the spin density's size, which is 0.61 μB per atom, changes by −0.90% when squeezed and by +0.90% when stretched, so d ln m/d ln V is 0.45. The net moment doesn't change.", "Its elastic constants didn't settle whether the structure is mechanically stable, and these results are for it with its symmetry kept.", "The remaining notes are on the crystal's structure and ground state.", "The crystal comes out as a metal with its U, which suits insulators: a U favours moments, and an order of charges or orbitals that would open a gap can be missed."]}, "run_times": {"this_property": ["r²SCAN+U relaxation in a fixed cell, 9 runs (46 atoms, 180 k-points, spin-polarised): from 3.9 min (4 steps) to 12 min (7 steps) on 16 vCPUs (Intel Xeon), summing to 65 min."]}}